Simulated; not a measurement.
{"material": "amorphous Al₅₄Si₄₆ oxide", "family": "amorphous high-κ oxides", "design": {"base": "Al", "second": "Si", "second_percent": 46, "third": null, "third_percent": 0, "fourth": null, "fourth_percent": 0, "nitrogen": 0}, "nominal_atomic_percent": {"Al": 19.78, "O": 63.37, "Si": 16.85}, "method": "One cell of this glass, which learned potentials quenched from the melt and DFT then relaxed. One cell's values scatter about the glass's. Springs kept the hot anions from pairing. So fast a quench leaves more disorder than a real glass has, and the composition may really crystallise or unmix. VASP then calculated the cells in r²SCAN+rVV10 at one k-point, without spin. A cell counts as relaxed if no force is over 0.15 eV/Å. A learned potential proposes how the ions follow a strain or a field, and directions in which it slides are pinned. That can leave one cell's modulus a fifth too high. The moduli are Voigt's averages, an upper bound. Neighbours are counted within 1.32 times the cation's usual distance to its three nearest anions, and their means are over the cations. The mean bond length averages each kind of bond's median. The formation energy is from the elements' crystals and molecules, whose runs had their own cutoff and k-meshes, with no correction. The electrons' responses are plain r²SCAN's. The spectrum is of independent electrons on a finer mesh, with the empty bands raised by HSE06's shift. Tauc's line is fitted where α is 30,000 to 200,000 per cm, and no gap is given where it ends well below the cells' lowest transitions. The index is at 633 nm, from ε∞ in a finite field, with that spectrum's dispersion.", "check_against_measurements": {"summary": "Against measurements on dense films and bulk glasses of oxides and oxynitrides, this method's mean error, and its root-mean-square error in a change, were: density 1% low and 5% (45 cases); Young's modulus 18% low and 21% (29 cases); index 1% high and 3% (34 cases); dielectric constant κ 3% low and 37% (76 cases); Tauc gap 13% low and 23% (31 cases, and 1 with no value). Over amorphous materials of all sorts, they were 1% high and 2% for 50 bond lengths, and 1% high and 13% for 53 coordination numbers. No formation energy or thermal conductivity was compared.", "properties": {"density": {"bar": "met", "least_change_taken_as_resolved": "12%"}, "Young's modulus": {"bar": "missed, with an error in a change of 21% (23% among films), against a bar of 11% and 64% for predicting no change", "least_change_taken_as_resolved": "26%"}, "refractive index": {"bar": "missed, with an error in a change of 4.1% among films, against a bar of 3.5% and 19% for predicting no change", "least_change_taken_as_resolved": "7%"}, "dielectric constant κ": {"bar": "missed, with an error in a change of 37% (45% among films), against a bar of 15% and 90% for predicting no change", "least_change_taken_as_resolved": "57%"}, "Tauc gap": {"bar": "missed, with an error in a change of 23%, against a bar of 9% and 39% for predicting no change", "least_change_taken_as_resolved": "26%"}, "mean bond length": {"bar": "missed, with an error in a change of 2.7% among films, against a bar of 2% and 22% for predicting no change", "least_change_taken_as_resolved": "4%"}, "mean coordination number": {"bar": "missed, with an error in a change of 13% (15% among films), against a bar of 10% and 69% for predicting no change", "least_change_taken_as_resolved": "17%"}}}, "atoms_in_the_cell": {"Al": 20, "O": 64, "Si": 17}, "density_g_per_cm3": 2.702, "youngs_modulus_gpa": 101.048, "mean_coordination": 4.189, "mean_bond_length_angstrom": 1.721, "formation_energy_ev_per_atom": -3.061, "static_dielectric_constant": 6.13, "refractive_index": 1.577, "tauc_gap_ev": 6.22, "bulk_modulus_gpa": 65.33, "shear_modulus_gpa": 40.673, "electronic_dielectric_constant": 2.456, "hse06_gap_between_levels_at_gamma_ev": 6.217, "failures": [], "structure_from_the_learned_potential": {"cubic_cell_side_angstrom": 10.831, "positions_angstrom": {"Al": [[1.173, 3.656, 1.85], [1.131, 10.635, 4.342], [0.354, 9.46, 7.121], [3.979, 4.961, 0.125], [0.5, 0.487, 1.218], [5.779, 4.114, 9.183], [4.835, 7.507, 6.929], [8.351, 8.189, 1.148], [4.259, 2.126, 9.921], [6.004, 9.606, 8.017], [3.391, 1.225, 1.968], [10.606, 5.84, 0.343], [4.659, 2.332, 6.817], [0.799, 2.949, 4.532], [6.986, 6.744, 9.336], [9.153, 0.009, 2.677], [8.141, 1.216, 10.817], [9.773, 8.26, 5.13], [5.076, 6.674, 3.879], [8.459, 0.71, 7.358]], "O": [[10.545, 7.289, 3.938], [8.295, 6.408, 6.369], [2.003, 3.813, 3.554], [3.432, 10.485, 2.695], [4.617, 9.283, 6.826], [3.916, 3.915, 6.702], [8.072, 8.552, 4.881], [4.974, 3.505, 10.775], [10.481, 3.027, 3.028], [6.848, 5.162, 10.289], [8.588, 7.224, 8.888], [4.441, 5.107, 3.59], [7.761, 2.803, 10.199], [4.1, 5.053, 9.122], [7.988, 2.7, 3.932], [5.328, 2.502, 8.504], [1.153, 9.809, 0.566], [4.169, 2.523, 2.803], [2.918, 4.431, 1.441], [9.128, 5.126, 3.704], [2.977, 10.097, 5.006], [4.235, 0.856, 0.39], [0.057, 9.508, 9.085], [0.363, 5.384, 1.997], [6.949, 7.683, 0.148], [8.281, 2.199, 6.55], [0.083, 10.641, 2.882], [5.039, 9.154, 0.97], [5.957, 7.817, 8.297], [5.84, 1.989, 5.591], [9.451, 0.948, 1.19], [2.614, 2.468, 9.537], [0.293, 3.89, 5.868], [10.211, 7.929, 6.894], [7.338, 10.285, 7.244], [0.725, 3.758, 0.092], [3.457, 6.556, 7.064], [0.146, 9.574, 5.329], [1.297, 1.384, 4.88], [9.518, 9.094, 0.291], [9.369, 5.003, 10.367], [8.25, 3.871, 1.624], [8.016, 9.37, 2.427], [0.173, 2.965, 8.402], [0.417, 1.155, 10.073], [6.491, 5.311, 7.905], [6.118, 7.22, 2.561], [5.73, 9.848, 4.046], [1.705, 1.759, 1.61], [0.57, 7.237, 10.523], [10.159, 5.394, 7.806], [6.96, 4.297, 5.511], [3.926, 7.986, 3.919], [10.28, 0.254, 7.402], [3.684, 0.916, 7.033], [2.036, 9.664, 7.392], [8.803, 0.6, 9.263], [4.533, 6.554, 0.51], [1.767, 4.85, 7.961], [8.195, 0.213, 4.124], [9.299, 6.787, 1.603], [5.79, 6.659, 5.618], [6.811, 0.3, 0.573], [5.313, 10.366, 9.387]], "Si": [[3.319, 5.068, 7.642], [8.098, 4.22, 0.044], [3.536, 3.983, 2.958], [10.369, 0.24, 9.041], [10.064, 6.186, 2.927], [1.06, 2.706, 9.737], [8.935, 3.642, 3.071], [3.285, 10.278, 6.637], [4.111, 9.574, 3.832], [6.898, 5.618, 6.344], [7.259, 2.693, 5.399], [5.559, 7.61, 1.097], [7.352, 9.667, 3.988], [5.4, 10.504, 0.144], [9.328, 6.722, 7.585], [0.192, 8.79, 10.632], [0.376, 4.251, 7.404]]}}, "structure_relaxed_by_dft": {"cubic_cell_side_angstrom": 10.785, "positions_angstrom": {"Al": [[1.177, 3.646, 1.85], [1.154, 10.598, 4.296], [0.346, 9.416, 7.081], [4.03, 4.934, 0.127], [0.472, 0.489, 1.19], [5.888, 4.011, 9.193], [4.795, 7.455, 6.913], [8.293, 8.2, 1.163], [4.24, 2.104, 9.868], [5.982, 9.545, 7.979], [3.339, 1.214, 1.95], [0.015, 5.602, 0.164], [4.646, 2.295, 6.793], [0.81, 2.952, 4.516], [6.953, 6.746, 9.328], [9.091, 0.087, 2.692], [8.063, 1.289, 10.754], [9.768, 8.222, 5.06], [5.072, 6.645, 3.881], [8.419, 0.707, 7.302]], "O": [[10.571, 7.236, 3.901], [8.278, 6.33, 6.332], [2.006, 3.818, 3.536], [3.322, 10.443, 2.712], [4.599, 9.225, 6.798], [3.893, 3.867, 6.669], [8.054, 8.476, 4.812], [4.988, 3.449, 10.752], [10.464, 3.002, 3.003], [6.794, 5.209, 10.321], [8.541, 7.223, 8.843], [4.46, 5.076, 3.566], [7.656, 2.887, 10.09], [4.137, 4.991, 9.096], [7.963, 2.667, 3.899], [5.328, 2.453, 8.468], [1.159, 9.767, 0.557], [4.145, 2.484, 2.796], [2.926, 4.4, 1.418], [9.128, 5.084, 3.708], [2.955, 10.047, 5.009], [4.167, 0.842, 0.382], [0.042, 9.45, 9.043], [0.328, 5.352, 1.924], [6.889, 7.73, 0.138], [8.238, 2.218, 6.534], [0.067, 10.635, 2.857], [4.989, 9.152, 1.027], [5.917, 7.76, 8.269], [5.806, 1.936, 5.55], [9.374, 0.997, 1.177], [2.602, 2.423, 9.463], [0.307, 3.915, 5.835], [10.158, 7.905, 6.836], [7.306, 10.227, 7.187], [0.776, 3.825, 0.022], [3.421, 6.5, 7.053], [0.165, 9.547, 5.288], [1.316, 1.39, 4.857], [9.492, 9.055, 0.293], [9.332, 5.021, 10.329], [8.22, 3.809, 1.61], [7.939, 9.43, 2.397], [0.126, 2.94, 8.347], [0.386, 1.163, 10.041], [6.516, 5.229, 7.903], [6.097, 7.206, 2.563], [5.689, 9.829, 4.031], [1.672, 1.789, 1.56], [0.6, 7.164, 10.457], [10.166, 5.414, 7.816], [6.884, 4.262, 5.451], [3.907, 7.945, 3.913], [10.223, 0.248, 7.37], [3.657, 0.898, 7.037], [2.026, 9.588, 7.392], [8.731, 0.636, 9.219], [4.489, 6.551, 0.521], [1.779, 4.765, 8.0], [8.179, 0.213, 4.189], [9.084, 6.785, 1.703], [5.76, 6.615, 5.623], [6.737, 0.384, 0.569], [5.289, 10.288, 9.355]], "Si": [[3.328, 5.01, 7.644], [8.058, 4.271, 0.069], [3.543, 3.959, 2.942], [10.29, 0.222, 9.013], [9.996, 6.177, 2.871], [1.058, 2.684, 9.649], [8.918, 3.621, 3.06], [3.265, 10.214, 6.634], [4.071, 9.536, 3.825], [6.871, 5.558, 6.331], [7.217, 2.663, 5.358], [5.521, 7.606, 1.107], [7.316, 9.633, 3.98], [5.354, 10.471, 0.155], [9.286, 6.708, 7.548], [0.207, 8.718, 10.587], [0.379, 4.244, 7.376]]}}, "run_times": ["melt and quench on the learned potential PET-MAD-S 1.6 (with VASP's single points, to correct its pressure), 6 runs (101 atoms): 6,151 to 7,546 s each on 4 vCPUs (AMD EPYC).", "r²SCAN+rVV10 relaxation in VASP, 6 runs (101 atoms): 190 to 392 s each on 16 vCPUs (AMD EPYC, Intel Xeon).", "r²SCAN response to a field in VASP, 4 runs (101 atoms): 513 to 1,297 s each on 16 vCPUs (AMD EPYC, Intel Xeon).", "r²SCAN+rVV10 force constants in VASP, 4 runs (101 atoms): 355 to 658 s each on 16 vCPUs (AMD EPYC).", "r²SCAN+rVV10 elastic constants in VASP, 5 runs (101 atoms): 469 to 1,072 s each on 16 vCPUs (AMD EPYC, Intel Xeon).", "HSE06 levels in VASP, 4 runs (101 atoms): 97 to 176 s each on 16 vCPUs (AMD EPYC, Intel Xeon).", "r²SCAN optical spectrum in VASP, 4 runs (101 atoms): 340 to 566 s each on 16 vCPUs (AMD EPYC).", "r²SCAN+rVV10 elastic constants in VASP, with no result: 901 s on 16 vCPUs (AMD EPYC)."]}